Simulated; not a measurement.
{"material": "Sr(111) on NiGe(011) (MnP structure)", "family": "metal films on ceramics with which they would react", "design": {"metal": "Sr(111)", "substrate": "NiGe(011)"}, "interface": "Sr(111) on NiGe(011) (MnP structure)", "metal_structure": "fcc", "model": "A clean film on a clean face, at 0 K. It is strained to a common cell with at least six of its atoms to a layer, and never to a smaller one or a multiple of that, even where the two lattices match, so it usually meets the face at many different sites. The work of adhesion is the work to part them, or twice the metal's surface energy if that is less. The contact angle follows from it by the Young–Dupré equation.", "method": "r²SCAN+rVV10 with PAW at 450 eV, in the DFT code. The learned potential PET-MAD searched for the face's reconstruction and the film's placing, and DFT relaxed the lowest that it found, with the ceramic's lower half held and the film's outer layers rigid. There is no dipole correction. Each material's crystal and surface energy, and an insulator's band edges, were calculated once beforehand, and aren't among this design's timed runs.", "check_against_measurements": {"summary": "This method failed its check. On 45 pairs that would react, changes in the work of adhesion were 1.3 J/m² from those of liquid drops, mostly read at second hand, where 0.45 was allowed and predicting none gives 0.94. Under half of the large changes had the right sign. The drops' works were divided by 0.78, for temperature. A real drop lies on the products of its reaction, while this film lies on the unreacted crystal. The angle was not scored, and the height and any barrier are unchecked.", "properties": {}}, "caution": "Some of these results are doubtful; see the notes after them.", "work_of_adhesion_J_per_m2": 0.86, "work_to_part_J_per_m2": 2.14, "work_to_part_before_sides_relax_J_per_m2": 2.6, "work_to_part_by_PET_MAD_J_per_m2": 1.85, "given_back_as_sides_relax_J_per_m2": {"film": 0.38, "ceramic": 0.08}, "contact_angle_degrees": 0, "metal_surface_energy_J_per_m2": 0.43, "ceramic_surface_energy_mean_of_both_faces_J_per_m2": 1.6, "first_layer_above_highest_ceramic_atom_angstrom": 1.74, "first_layer_to_nearest_ceramic_atom": {"Sr–Ge": {"least_angstrom": 2.96, "mean_angstrom": 3.1, "film_atoms": 9, "film_atoms_near_the_least": 9, "near_means_within_angstrom": 0.35}, "Sr–Ni": {"least_angstrom": 2.85, "mean_angstrom": 3.15, "film_atoms": 9, "film_atoms_near_the_least": 6, "near_means_within_angstrom": 0.35}}, "in_the_top_angstrom_of_a_cell_of_the_bare_face": "2 Ge and 2 Ni", "area_angstrom2": 142.6, "film_principal_strains": [0.0452, -0.0486], "angle_as_laid_between_film_shortest_in_plane_bond_and_face_shortest_repeat_degrees": 32.4, "k_mesh": [2, 2, 1], "crystals": ["NiGe is indexed in Pnma, with a = 5.301 Å, b = 3.433 Å, c = 5.782 Å, as DFT relaxed it. It started from the Crystallography Open Database's entry 9008935, which PET-MAD relaxed first."], "structure_relaxed_by_PET_MAD": {"cell_angstrom": [[10.602, 6.724, 0.0], [-10.602, 6.724, 0.0], [0.0, 0.0, 31.49]], "elements": ["Ge", "Ge", "Ge", "Ge", "Ge", "Ge", "Ge", "Ge", "Ni", "Ni", "Ni", "Ni", "Ni", "Ni", "Ni", "Ni", "Ni", "Ni", "Ni", "Ni", "Ni", "Ni", "Ni", "Ni", "Ge", "Ge", "Ge", "Ge", "Ge", "Ge", "Ge", "Ge", "Ge", "Ge", "Ge", "Ge", "Ge", "Ge", "Ge", "Ge", "Ni", "Ni", "Ni", "Ni", "Ni", "Ni", "Ni", "Ni", "Ni", "Ni", "Ni", "Ni", "Ni", "Ni", "Ni", "Ni", "Ge", "Ge", "Ge", "Ge", "Ge", "Ge", "Ge", "Ge", "Ge", "Ge", "Ge", "Ge", "Ge", "Ge", "Ge", "Ge", "Ni", "Ni", "Ni", "Ni", "Ni", "Ni", "Ni", "Ni", "Ni", "Ni", "Ni", "Ni", "Ni", "Ni", "Ni", "Ni", "Ge", "Ge", "Ge", "Ge", "Ge", "Ge", "Ge", "Ge", "Sr", "Sr", "Sr", "Sr", "Sr", "Sr", "Sr", "Sr", "Sr", "Sr", "Sr", "Sr", "Sr", "Sr", "Sr", "Sr", "Sr", "Sr", "Sr", "Sr", "Sr", "Sr", "Sr", "Sr", "Sr", "Sr", "Sr", "Sr", "Sr", "Sr", "Sr", "Sr", "Sr", "Sr", "Sr", "Sr"], "positions_angstrom": [[9.659, 6.198, 5.501], [4.358, 6.198, 5.501], [-6.244, 6.198, 5.501], [-0.943, 6.198, 5.501], [-1.707, 9.56, 5.5], [3.594, 2.836, 5.5], [3.594, 9.56, 5.5], [-1.707, 2.836, 5.5], [-5.33, 8.204, 6.398], [-0.029, 1.479, 6.398], [-0.029, 8.204, 6.398], [5.272, 8.204, 6.398], [-2.621, 11.566, 6.398], [2.68, 4.841, 6.398], [2.68, 11.566, 6.398], [-2.621, 4.841, 6.398], [-0.074, 10.911, 6.594], [5.226, 4.187, 6.594], [-5.375, 4.187, 6.594], [-0.074, 4.187, 6.594], [-2.576, 7.549, 6.593], [-7.877, 7.549, 6.593], [2.724, 7.549, 6.593], [8.025, 7.549, 6.593], [6.301, 6.178, 7.316], [1.0, 6.178, 7.316], [-9.602, 6.178, 7.316], [-4.301, 6.178, 7.316], [-3.65, 9.54, 7.316], [1.65, 2.815, 7.316], [1.65, 9.54, 7.316], [-3.65, 2.815, 7.316], [-1.036, 7.744, 8.42], [-6.336, 7.744, 8.42], [4.265, 7.744, 8.42], [-1.036, 1.02, 8.42], [-1.615, 11.106, 8.421], [3.685, 4.382, 8.421], [3.685, 11.106, 8.421], [-1.615, 4.382, 8.421], [-5.272, 9.715, 9.187], [0.029, 2.991, 9.187], [0.029, 9.715, 9.187], [5.33, 9.715, 9.187], [7.922, 6.353, 9.187], [2.622, 6.353, 9.187], [-7.98, 6.353, 9.187], [-2.679, 6.353, 9.187], [-0.058, 12.553, 9.517], [5.263, 5.813, 9.542], [-5.333, 5.808, 9.539], [-0.035, 5.815, 9.55], [-2.608, 9.201, 9.526], [2.691, 2.469, 9.527], [2.711, 9.192, 9.531], [-2.608, 2.468, 9.522], [-4.261, 7.782, 10.226], [1.027, 1.06, 10.252], [1.075, 7.78, 10.244], [6.354, 7.776, 10.246], [-3.736, 11.115, 10.382], [1.584, 4.397, 10.375], [1.591, 11.147, 10.224], [-3.722, 4.387, 10.366], [-0.966, 9.334, 11.411], [-6.266, 9.369, 11.424], [4.357, 9.317, 11.421], [-1.002, 2.618, 11.429], [8.906, 5.935, 11.407], [3.657, 5.923, 11.45], [-6.988, 5.9, 11.398], [-1.69, 5.885, 11.42], [5.395, 4.595, 12.316], [0.062, 4.575, 12.24], [0.099, 11.327, 12.06], [-5.244, 4.593, 12.244], [-2.714, 7.932, 12.004], [-8.014, 7.945, 12.011], [2.603, 7.944, 12.099], [7.853, 7.947, 12.097], [0.012, 7.264, 12.193], [-5.307, 7.273, 12.21], [5.382, 7.288, 12.28], [0.004, 0.554, 12.273], [-2.66, 10.639, 12.4], [2.636, 3.936, 12.406], [2.572, 10.596, 12.211], [-2.712, 3.92, 12.425], [-4.242, 9.178, 13.334], [1.017, 2.507, 13.322], [1.029, 9.204, 13.346], [6.222, 9.29, 13.424], [7.044, 6.0, 13.409], [1.614, 6.021, 13.327], [-8.928, 6.036, 13.292], [-3.678, 6.06, 13.325], [-6.843, 8.062, 14.77], [1.125, 4.3, 15.792], [-0.623, 11.4, 14.89], [-3.631, 4.518, 15.872], [8.987, 8.283, 14.791], [-4.236, 10.883, 15.79], [3.486, 10.78, 14.876], [4.072, 7.002, 14.843], [-1.305, 7.56, 14.796], [-6.279, 10.619, 19.059], [1.072, 6.378, 19.083], [-9.554, 8.132, 18.786], [-2.554, 8.36, 18.883], [-2.16, 3.824, 19.255], [-2.495, 12.814, 18.997], [-5.983, 6.074, 18.993], [4.716, 8.458, 18.861], [1.029, 10.559, 18.846], [5.438, 6.121, 22.488], [1.904, 8.362, 22.488], [1.904, 3.88, 22.488], [-1.63, 10.604, 22.488], [-1.63, 6.121, 22.488], [-1.63, 1.638, 22.488], [-5.163, 8.362, 22.488], [-5.163, 3.88, 22.488], [-8.697, 6.121, 22.488], [-7.519, 8.362, 25.99], [-0.452, 3.88, 25.99], [-0.452, 12.845, 25.99], [-3.986, 6.121, 25.99], [6.616, 8.362, 25.99], [-3.986, 10.604, 25.99], [3.082, 10.604, 25.99], [3.082, 6.121, 25.99], [-0.452, 8.362, 25.99]]}, "structure_relaxed_by_DFT": {"cell_angstrom": [[10.602, 6.724, 0.0], [-10.602, 6.724, 0.0], [0.0, 0.0, 31.49]], "elements": ["Ge", "Ge", "Ge", "Ge", "Ge", "Ge", "Ge", "Ge", "Ni", "Ni", "Ni", "Ni", "Ni", "Ni", "Ni", "Ni", "Ni", "Ni", "Ni", "Ni", "Ni", "Ni", "Ni", "Ni", "Ge", "Ge", "Ge", "Ge", "Ge", "Ge", "Ge", "Ge", "Ge", "Ge", "Ge", "Ge", "Ge", "Ge", "Ge", "Ge", "Ni", "Ni", "Ni", "Ni", "Ni", "Ni", "Ni", "Ni", "Ni", "Ni", "Ni", "Ni", "Ni", "Ni", "Ni", "Ni", "Ge", "Ge", "Ge", "Ge", "Ge", "Ge", "Ge", "Ge", "Ge", "Ge", "Ge", "Ge", "Ge", "Ge", "Ge", "Ge", "Ni", "Ni", "Ni", "Ni", "Ni", "Ni", "Ni", "Ni", "Ni", "Ni", "Ni", "Ni", "Ni", "Ni", "Ni", "Ni", "Ge", "Ge", "Ge", "Ge", "Ge", "Ge", "Ge", "Ge", "Sr", "Sr", "Sr", "Sr", "Sr", "Sr", "Sr", "Sr", "Sr", "Sr", "Sr", "Sr", "Sr", "Sr", "Sr", "Sr", "Sr", "Sr", "Sr", "Sr", "Sr", "Sr", "Sr", "Sr", "Sr", "Sr", "Sr", "Sr", "Sr", "Sr", "Sr", "Sr", "Sr", "Sr", "Sr", "Sr"], "positions_angstrom": [[9.659, 6.198, 5.501], [4.358, 6.198, 5.501], [-6.244, 6.198, 5.501], [-0.943, 6.198, 5.501], [-1.707, 9.56, 5.5], [3.594, 2.836, 5.5], [3.594, 9.56, 5.5], [-1.707, 2.836, 5.5], [-5.33, 8.204, 6.398], [-0.029, 1.479, 6.398], [-0.029, 8.204, 6.398], [5.272, 8.204, 6.398], [-2.621, 11.566, 6.398], [2.68, 4.841, 6.398], [2.68, 11.566, 6.398], [-2.621, 4.841, 6.398], [-0.074, 10.911, 6.594], [5.226, 4.187, 6.594], [-5.375, 4.187, 6.594], [-0.074, 4.187, 6.594], [-2.576, 7.549, 6.593], [-7.877, 7.549, 6.593], [2.724, 7.549, 6.593], [8.025, 7.549, 6.593], [6.301, 6.178, 7.316], [1.0, 6.178, 7.316], [-9.602, 6.178, 7.316], [-4.301, 6.178, 7.316], [-3.65, 9.54, 7.316], [1.65, 2.815, 7.316], [1.65, 9.54, 7.316], [-3.65, 2.815, 7.316], [-1.036, 7.744, 8.42], [-6.336, 7.744, 8.42], [4.265, 7.744, 8.42], [-1.036, 1.02, 8.42], [-1.615, 11.106, 8.421], [3.685, 4.382, 8.421], [3.685, 11.106, 8.421], [-1.615, 4.382, 8.421], [-5.272, 9.715, 9.187], [0.029, 2.991, 9.187], [0.029, 9.715, 9.187], [5.33, 9.715, 9.187], [7.922, 6.353, 9.187], [2.622, 6.353, 9.187], [-7.98, 6.353, 9.187], [-2.679, 6.353, 9.187], [-0.062, 12.534, 9.504], [5.26, 5.793, 9.521], [-5.333, 5.786, 9.52], [-0.032, 5.794, 9.532], [-2.607, 9.184, 9.508], [2.691, 2.451, 9.511], [2.716, 9.176, 9.525], [-2.608, 2.449, 9.51], [-4.271, 7.772, 10.206], [1.014, 1.051, 10.238], [1.07, 7.768, 10.23], [6.345, 7.763, 10.23], [-3.731, 11.108, 10.363], [1.59, 4.382, 10.373], [1.603, 11.138, 10.204], [-3.715, 4.374, 10.361], [-0.971, 9.316, 11.402], [-6.275, 9.364, 11.423], [4.361, 9.309, 11.426], [-1.005, 2.609, 11.433], [8.907, 5.919, 11.411], [3.658, 5.922, 11.441], [-6.982, 5.899, 11.392], [-1.675, 5.876, 11.41], [5.384, 4.584, 12.293], [0.06, 4.566, 12.244], [0.092, 11.3, 12.026], [-5.257, 4.589, 12.236], [-2.705, 7.914, 11.969], [-8.009, 7.928, 11.985], [2.61, 7.94, 12.094], [7.863, 7.919, 12.081], [0.012, 7.264, 12.182], [-5.309, 7.27, 12.189], [5.377, 7.287, 12.265], [-0.005, 0.545, 12.263], [-2.657, 10.624, 12.376], [2.644, 3.947, 12.412], [2.593, 10.602, 12.196], [-2.697, 3.923, 12.417], [-4.247, 9.149, 13.282], [1.02, 2.485, 13.287], [1.005, 9.229, 13.299], [6.203, 9.314, 13.394], [7.046, 5.974, 13.383], [1.624, 6.039, 13.305], [-8.912, 6.018, 13.247], [-3.659, 6.06, 13.273], [-6.869, 8.028, 14.774], [1.085, 4.305, 15.725], [-0.653, 11.462, 14.828], [-3.664, 4.555, 15.822], [8.929, 8.313, 14.79], [-4.249, 10.802, 15.747], [3.382, 10.709, 14.93], [4.135, 6.952, 14.84], [-1.312, 7.574, 14.78], [-6.266, 10.626, 19.084], [1.082, 6.354, 19.059], [-9.554, 8.158, 18.764], [-2.569, 8.36, 18.87], [-2.165, 3.857, 19.21], [-2.502, 12.821, 18.912], [-5.998, 6.081, 18.954], [4.749, 8.455, 18.849], [1.033, 10.544, 18.793], [5.444, 6.127, 22.463], [1.91, 8.369, 22.463], [1.91, 3.886, 22.463], [-1.624, 10.61, 22.463], [-1.624, 6.127, 22.463], [-1.624, 1.644, 22.463], [-5.158, 8.369, 22.463], [-5.158, 3.886, 22.463], [-8.692, 6.127, 22.463], [-7.514, 8.369, 25.965], [-0.446, 3.886, 25.965], [-0.446, 12.852, 25.965], [-3.98, 6.127, 25.965], [6.622, 8.369, 25.965], [-3.98, 10.61, 25.965], [3.088, 10.61, 25.965], [3.088, 6.127, 25.965], [-0.446, 8.369, 25.965]]}, "work_of_adhesion_is_capped": "The calculated work to part is larger than the metal's own work of cohesion, so the work of adhesion is the latter. The work to part is the interface's, and a margin of under about 0.1 J/m² doesn't settle which would break first.", "notes_on_the_results": {"warnings": ["The first layer's atoms have moved sideways against one another by 1.2 Å in rms, so that layer has turned or rearranged under the rest of the film, and the results are for that structure. In PET-MAD this placing takes 1.85 J/m² to part, against a median of 1.82 for all 16.", "By PET-MAD's energies of known phases, these two would react, by 0.38 eV an atom. This is their contact before any new phase has grown."]}, "run_times": ["search of a film's placings with PET-MAD (132 atoms): 139 s on 16 vCPUs (Intel Xeon).", "r²SCAN+rVV10 relaxation of a slab, 5 runs (36 to 132 atoms): 36 to 1,122 s each on 16 vCPUs (AMD EPYC, Intel Xeon)."]}